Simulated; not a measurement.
{"property": "core-level binding energies and their shifts (XPS)", "molecule": "GaMe2(OiPr)", "molecule_name": "isopropoxodimethylgallium", "structure_from": "One conformer of a single free molecule, which r²SCAN+rVV10 in our DFT code relaxed from the learned potential OrbMol's. Some such vapours are largely dimers, and some of these compounds may never have been made.", "series": ["Core levels of compounds of Ga, as free molecules, changing the ligands", "Core levels of the compounds MMe2(OiPr), as free molecules, changing the central atom M"], "definition": "A binding energy is the energy that takes one electron out of that atom's core shell, with the other electrons relaxed and the nuclei held, as in the main line of an X-ray photoelectron spectrum (XPS). It counts from the vacuum level. A shift is this line less the other, so that a positive one is a higher binding energy. Its initial-state part is the change in the depth of the shell's Kohn–Sham level without a hole, and its final-state part is the rest, which is negative where the hole is better screened. Satellites, multiplets and vibrations are left out.", "method": "Plane-wave PAW DFT in VASP 6.6.1, in r²SCAN, HSE06, RPBE and PBEsol, all on that one structure, with a cutoff of 450 eV, real-space projectors, Gaussian smearing of 0.05 eV and a cube 18 Å wide, with the Coulomb kernel cut off. The PAW files are Ga_d, C, H and O. Each energy is the difference of two self-consistent total energies, with and without the hole (ΔSCF). The hole is spherical and has no spin, and the rest of the core is frozen. The runs have no spin. The electron leaves the molecule. With a hole the bands' fillings are held, with few or no empty bands, so VASP's warnings of too few bands and of their order are expected. The energy is minimised until a step gains under 3 meV, or for at most 40 steps (twice, if those still gain over 30), in PBEsol from the ground state's orbitals, and then in each other functional from the last one's. That aims at the state which grows out of the ground state, though where the hole pulls an empty level down, electrons can drift into it. Charges are Bader's, from critic2, and count the hole's own. They're only a rough guide to a shift, since a hole makes its atom's basin swell, and the border between two atoms of one element moves easily.", "scale": "The calculation gives only differences, so each functional is made to match one measured line of each element, which no shift depends on: Ga 2p3/2 at 1116.4 eV from the Fermi level in gallium (as given by the X-Ray Data Booklet), with HSE06 made to match r²SCAN on GaMe3 gas instead; C 1s at 290.84 eV in CH4 gas (as given by Wang and Chong, 2025); O 1s at 539.9 eV in H2O gas (as given by Ozaki et al., 2016). ", "known_errors": "Our lab check was on free molecules. r²SCAN missed 90 measured shifts between two gases or two atoms of one by 0.14 eV on average, or 7% of their mean size (HSE06 by 0.16 eV, RPBE by 0.21 eV and PBEsol by 0.17 eV), and by 0.8 at most, and had the right sign in 86 of the 86 of 0.2 eV or more. That met our own marks. It didn't cover all of this molecule's elements. The scale of Ga is set in a metallic crystal, and carries over to other materials less well. On such scales r²SCAN's binding energies of gases were off from measurements by -0.1 to +0.1 eV for Sn, -1.2 to -0.3 eV for Ti, -1.1 to -0.3 eV for Cr, +0.3 to +0.4 eV for Fe and +0.2 to +0.9 eV for Co (at most 0.3%), and no other element was tested. A distance between such a line and another element's has that error too, and shifts between like compounds should be surer. On the molecules by which we chose the PAW files, r²SCAN's shifts differed on average from those of all-electron PySCF, whose whole core relaxes, by 0.04 eV for Ga (2%; 4 molecules; 0.29 eV in the final-state part alone), 0.05 eV for C (1%; 10 molecules; 0.03 eV in the final-state part alone) and 0.03 eV for O (2%; 8 molecules; 0.05 eV in the final-state part alone). A line also depends on its structure: bonds 0.02 Å shorter moved one molecule's Hf 4f by 0.22 eV.", "lines": [{"line": "Ga 2p3/2", "atom": "Ga1", "which_is": "Ga bonded to O and 2 C", "atoms_like_it_with_itself": 1, "bond_lengths_ang": {"O": [1.79], "C": [1.94, 1.95]}, "binding_energy_eV": {"r²SCAN": 1123.3, "HSE06": 1123.36, "RPBE": 1123.12, "PBEsol": 1123.19}, "shifts": [{"from": "free GaMe3's Ga bonded to 3 C", "eV": {"r²SCAN": 0.14, "HSE06": 0.2, "RPBE": 0.11, "PBEsol": 0.12}, "initial-state_part_in_r²SCAN_eV": 0.12, "final-state_part_in_r²SCAN_eV": 0.02}], "in_r²SCAN": {"bader_charge_without_and_with_the_hole_e": [1.39, 1.67]}}, {"line": "C 1s", "atom": "C2", "which_is": "C bonded to 3 H and Ga", "atoms_like_it_with_itself": 2, "bond_lengths_ang": {"H": [1.09, 1.09, 1.09], "Ga": [1.94]}, "binding_energy_eV": {"r²SCAN": 289.82, "HSE06": 289.85, "RPBE": 289.79, "PBEsol": 289.92}, "shifts": [{"from": "free CH4's C bonded to 4 H", "eV": {"r²SCAN": -1.02, "HSE06": -0.99, "RPBE": -1.05, "PBEsol": -0.92}, "initial-state_part_in_r²SCAN_eV": 0.08, "final-state_part_in_r²SCAN_eV": -1.1}], "in_r²SCAN": {"bader_charge_without_and_with_the_hole_e": [-0.43, -1.22], "range_of_the_like_atoms'_initial-state_shifts_from_this_one_eV": [0.0, 0.14]}}, {"line": "C 1s", "atom": "C3", "which_is": "C bonded to 3 H and C", "atoms_like_it_with_itself": 2, "bond_lengths_ang": {"H": [1.09, 1.09, 1.09], "C": [1.52]}, "binding_energy_eV": {"r²SCAN": 290.1, "HSE06": 290.1, "RPBE": 290.07, "PBEsol": 290.15}, "shifts": [{"from": "free CH4's C bonded to 4 H", "eV": {"r²SCAN": -0.74, "HSE06": -0.74, "RPBE": -0.77, "PBEsol": -0.69}, "initial-state_part_in_r²SCAN_eV": -0.06, "final-state_part_in_r²SCAN_eV": -0.68}], "in_r²SCAN": {"bader_charge_without_and_with_the_hole_e": [0.07, -1.11], "range_of_the_like_atoms'_initial-state_shifts_from_this_one_eV": [0.0, 0.16]}}, {"line": "C 1s", "atom": "C4", "which_is": "C bonded to H, O and 2 C", "atoms_like_it_with_itself": 1, "bond_lengths_ang": {"H": [1.1], "O": [1.42], "C": [1.52, 1.52]}, "binding_energy_eV": {"r²SCAN": 291.61, "HSE06": 291.66, "RPBE": 291.52, "PBEsol": 291.68}, "shifts": [{"from": "free CH4's C bonded to 4 H", "eV": {"r²SCAN": 0.77, "HSE06": 0.82, "RPBE": 0.68, "PBEsol": 0.84}, "initial-state_part_in_r²SCAN_eV": 1.74, "final-state_part_in_r²SCAN_eV": -0.97}], "in_r²SCAN": {"bader_charge_without_and_with_the_hole_e": [0.56, -0.55]}}, {"line": "O 1s", "atom": "O5", "which_is": "O bonded to C and Ga", "atoms_like_it_with_itself": 1, "bond_lengths_ang": {"C": [1.42], "Ga": [1.79]}, "binding_energy_eV": {"r²SCAN": 536.43, "HSE06": 536.39, "RPBE": 536.37, "PBEsol": 536.61}, "shifts": [{"from": "free H2O's O bonded to 2 H", "eV": {"r²SCAN": -3.47, "HSE06": -3.51, "RPBE": -3.53, "PBEsol": -3.29}, "initial-state_part_in_r²SCAN_eV": -1.0, "final-state_part_in_r²SCAN_eV": -2.47}], "in_r²SCAN": {"bader_charge_without_and_with_the_hole_e": [-1.2, -0.7]}}], "agreement_of_the_functionals": {"shifts_whose_sign_they_agree_on": 5, "shifts_whose_sign_they_disagree_on": 0, "their_mean_span": "0.14 eV, or 11% of the shifts' mean size"}, "structure": {"about": "In Å. The atoms with lines are numbered.", "atoms": ["Ga1 0.00 0.00 0.00", "C2 -1.01 1.45 -0.80", "C3 4.07 -0.23 -0.11", "C4 2.73 -0.54 0.54", "O5 1.76 0.34 -0.02", "C -0.58 -1.69 0.78", "H -1.44 -2.10 0.24", "H -0.89 -1.53 1.81", "H 0.22 -2.43 0.78", "H -1.74 1.85 -0.09", "H -0.34 2.25 -1.10", "H -1.56 1.10 -1.67", "C 2.78 -0.37 2.05", "H 4.00 -0.34 -1.19", "H 4.35 0.80 0.11", "H 4.85 -0.89 0.27", "H 2.46 -1.58 0.31", "H 3.53 -1.03 2.49", "H 3.02 0.66 2.30", "H 1.81 -0.62 2.50"]}, "run_times": ["the ground state of a molecule in VASP, in PBEsol and then RPBE and then r²SCAN and then HSE06 (20 atoms): 332 s on 16 vCPUs (AMD EPYC).", "a core hole of a molecule in VASP, in PBEsol and then RPBE and then r²SCAN and then HSE06, 5 runs (20 atoms): 237 to 353 s each on 16 vCPUs (AMD EPYC, Intel Xeon)."]}